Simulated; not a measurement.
{"material": "amorphous P₀.₉Er₀.₁O₂.₄ on Si", "family": "amorphous insulators on silicon, germanium and other cubic channels", "design": {"channel": "Si", "host": "P", "guest": "Er", "share": 0.1, "nitrogen": 0}, "what": "one periodic stack of amorphous P₀.₉Er₀.₁O₂.₄ and Si(001), with two interfaces", "formula": "Er4O102P32Si88", "method": "A stack is periodic, with two abrupt interfaces on Si(001), and has no native oxide, interlayer, hydrogen or fixed charge. The insulator has just enough extra anions to take the electrons of the faces' cut bonds. The insulator was melted and quenched between the faces by the learned potential PET-MAD, with every mass set to 25 u, under restraints that keep the channel whole, its back bonds free of anions, the anions apart and the film unpolarised. Then r²SCAN relaxed it for up to about eight steps at one k-point, with the channel's inner planes held, and lined up the two sides by the potentials at their atoms. The insulator's edges are medians over 6 cells of the glass alone, which PET-MAD quenched and r²SCAN relaxed. They are from PBE0 with 1/ε∞ of exact exchange, in one snapshot of PET-MAD's zero-point and 300 K vibrations. The channel's edges are HSE06's at r²SCAN's lattice, with the valence edge raised as spin–orbit coupling raises r²SCAN's. The code is our DFT code, but for the channel's lattice and spin–orbit shift and the glass's ε∞, which are VASP's.", "check_against_measurements": {"summary": "This method failed its check, against internal photoemission from one group on 12 channels and photoemission from seven groups on silicon. Between channels, a change in the insulator's conduction edge over the channel's valence edge was 0.68 eV off (root mean square), where 0.5 was allowed and predicting no change gives 0.70. A change of insulator was 0.69 eV off for electrons, against 0.64, and 0.87 for holes, against 0.92. Without silica, both were about twice as far off as predicting no change. Against internal photoemission, the conduction edges of insulators other than silica lay 0.5 eV too low on silicon, on average, and 0.5 eV too high on germanium. Barriers for holes were 0.7 eV too high on average, and Al₂O₃'s and HfO₂'s on silicon 0.9 to 2.3 eV too high. Nine of the alloy channels weren't compared, SiGe among them. The channel's gap, which the barrier for electrons subtracts, is unchecked, as are the density, the permittivity and the bonds.", "properties": {}}, "known_limit": "Where our DFT code holds a lanthanide's 4f shell in the core, it uses pslibrary's PAW files with an added f projector. That projector was set by agreement with VASP, so a repeat in VASP isn't wholly independent.", "caveats": ["The potential feels no long-range field, and it sets where the ions near the interface end up, and so the interface's dipole. Melting eight pairs again in r²SCAN moved their mean barriers by up to 0.7 eV, and the standard errors leave that out.", "A stack has a gap if r²SCAN gives it over 0.3 eV at its one k-point. The others are averaged in, and the mean is unsound if they are the majority.", "The learned potential treated Er as Y. DFT has Er with its 4f shell in the core, so the edges leave out any 4f levels.", "By our own rule, a cell is partly crystallised if its cations' strongest Bragg peak is over half a perfect crystal's. Glassy ones have 0.15 to 0.4 of it, and some lie between.", "The hybrid's gaps of these glasses can miss those of real films by about 2 eV either way. Silica's is 9.9 eV against a measured 8.9 (Afanas'ev and Stesmans, 2000)."], "this_stack": {"electron_barrier_ev": 4.201, "hole_barrier_ev": 3.809, "r2scan_gap_at_one_k_point_ev": 1.24}, "mean_of_all_stacks": {"electron_barrier_ev": null, "hole_barrier_ev": null, "percent_with_a_gap": 20.0}, "partly_crystallised": false, "strongest_bragg_peak_of_the_cations": 0.324, "mean_atom_of_the_channel_faces": {"bonds_to_insulator_anions": 2.125, "bonds_to_insulator_cations": 0.0, "bonds_along_the_face": 0.0, "share_with_under_four_bonds": 0.0}, "largest_force_left_ev_angstrom": 0.06, "quench_ps": 14.7, "structure_from_learned_potential": {"lattice_angstrom": [[10.88, 0.0, 0.0], [0.0, 10.88, 0.0], [0.0, 0.0, 34.444]], "sites_fractional": [["Si", 0.9821, 0.9763, 0.392], ["Si", 0.2752, 0.2633, 0.3902], ["Si", 0.0213, 0.5173, 0.3954], ["Si", 0.2283, 0.7185, 0.3941], ["Si", 0.5382, 0.0351, 0.3997], ["Si", 0.7388, 0.2453, 0.3874], ["Si", 0.4708, 0.4832, 0.3994], ["Si", 0.777, 0.7733, 0.3958], ["Si", 0.1259, 0.3738, 0.3556], ["Si", 0.3862, 0.1197, 0.3559], ["Si", 0.128, 0.8693, 0.356], ["Si", 0.3759, 0.6202, 0.3555], ["Si", 0.6134, 0.3823, 0.3547], ["Si", 0.8816, 0.1261, 0.3536], ["Si", 0.6244, 0.8759, 0.3597], ["Si", 0.8758, 0.6237, 0.357], ["Si", 0.0032, 0.2517, 0.3153], ["Si", 0.2532, 0.9981, 0.3174], ["Si", 0.0001, 0.7474, 0.316], ["Si", 0.2493, 0.4995, 0.3155], ["Si", 0.5012, 0.2495, 0.315], ["Si", 0.7487, 0.9988, 0.3168], ["Si", 0.5006, 0.752, 0.3179], ["Si", 0.7485, 0.5008, 0.3169], ["Si", 0.125, 0.125, 0.2764], ["Si", 0.375, 0.375, 0.2764], ["Si", 0.125, 0.625, 0.2764], ["Si", 0.375, 0.875, 0.2764], ["Si", 0.625, 0.125, 0.2764], ["Si", 0.875, 0.375, 0.2764], ["Si", 0.625, 0.625, 0.2764], ["Si", 0.875, 0.875, 0.2764], ["Si", 0.0, 0.0, 0.2369], ["Si", 0.25, 0.25, 0.2369], ["Si", 0.0, 0.5, 0.2369], ["Si", 0.25, 0.75, 0.2369], ["Si", 0.5, 0.0, 0.2369], ["Si", 0.75, 0.25, 0.2369], ["Si", 0.5, 0.5, 0.2369], ["Si", 0.75, 0.75, 0.2369], ["Si", 0.125, 0.375, 0.1974], ["Si", 0.375, 0.125, 0.1974], ["Si", 0.125, 0.875, 0.1974], ["Si", 0.375, 0.625, 0.1974], ["Si", 0.625, 0.375, 0.1974], ["Si", 0.875, 0.125, 0.1974], ["Si", 0.625, 0.875, 0.1974], ["Si", 0.875, 0.625, 0.1974], ["Si", 0.0, 0.25, 0.1579], ["Si", 0.25, 0.0, 0.1579], ["Si", 0.0, 0.75, 0.1579], ["Si", 0.25, 0.5, 0.1579], ["Si", 0.5, 0.25, 0.1579], ["Si", 0.75, 0.0, 0.1579], ["Si", 0.5, 0.75, 0.1579], ["Si", 0.75, 0.5, 0.1579], ["Si", 0.125, 0.125, 0.1184], ["Si", 0.375, 0.375, 0.1184], ["Si", 0.125, 0.625, 0.1184], ["Si", 0.375, 0.875, 0.1184], ["Si", 0.625, 0.125, 0.1184], ["Si", 0.875, 0.375, 0.1184], ["Si", 0.625, 0.625, 0.1184], ["Si", 0.875, 0.875, 0.1184], ["Si", 0.9994, 0.9963, 0.0764], ["Si", 0.2566, 0.245, 0.0793], ["Si", 0.9987, 0.4981, 0.0789], ["Si", 0.2514, 0.7524, 0.0785], ["Si", 0.4961, 0.0014, 0.078], ["Si", 0.7534, 0.2505, 0.078], ["Si", 0.5068, 0.4914, 0.0811], ["Si", 0.7514, 0.7539, 0.0775], ["Si", 0.1302, 0.3697, 0.0422], ["Si", 0.3782, 0.1281, 0.0357], ["Si", 0.1263, 0.8706, 0.0354], ["Si", 0.384, 0.6186, 0.0448], ["Si", 0.6174, 0.3645, 0.0392], ["Si", 0.8757, 0.1258, 0.0361], ["Si", 0.6206, 0.879, 0.0379], ["Si", 0.8758, 0.6237, 0.0382], ["Si", 0.0337, 0.2316, 0.0003], ["Si", 0.2308, 0.0198, 0.9975], ["Si", 0.0306, 0.7109, 0.9977], ["Si", 0.2455, 0.5103, 0.007], ["Si", 0.5065, 0.2338, 0.9875], ["Si", 0.712, 0.0355, 0.0], ["Si", 0.5213, 0.7177, 0.0042], ["Si", 0.7237, 0.5146, 0.0033], ["O", 0.079, 0.275, 0.6158], ["O", 0.2611, 0.8042, 0.7533], ["P", 0.2529, 0.5042, 0.6907], ["O", 0.1536, 0.7004, 0.8115], ["O", 0.7842, 0.1118, 0.8667], ["P", 0.1119, 0.2038, 0.5774], ["O", 0.3713, 0.3698, 0.4011], ["O", 0.9874, 0.3256, 0.9619], ["O", 0.5176, 0.0274, 0.4473], ["O", 0.2675, 0.9282, 0.543], ["P", 0.3813, 0.6688, 0.4606], ["P", 0.0315, 0.6233, 0.9147], ["P", 0.9087, 0.3385, 0.453], ["O", 0.389, 0.6392, 0.5729], ["O", 0.0699, 0.9194, 0.8756], ["P", 0.9576, 0.8427, 0.8705], ["O", 0.1597, 0.9364, 0.8001], ["O", 0.2991, 0.758, 0.4375], ["O", 0.9177, 0.0965, 0.9269], ["P", 0.7192, 0.9068, 0.5478], ["O", 0.946, 0.6798, 0.6479], ["P", 0.9564, 0.1456, 0.7623], ["O", 0.2886, 0.9435, 0.9585], ["P", 0.8479, 0.241, 0.6914], ["P", 0.6533, 0.797, 0.6244], ["P", 0.4706, 0.8664, 0.8641], ["O", 0.8305, 0.2994, 0.909], ["O", 0.6319, 0.6421, 0.8117], ["O", 0.9354, 0.3536, 0.667], ["O", 0.3277, 0.6665, 0.5032], ["O", 0.5977, 0.5514, 0.4199], ["O", 0.2782, 0.5855, 0.73], ["O", 0.8375, 0.1179, 0.7825], ["P", 0.9396, 0.8898, 0.7382], ["O", 0.1223, 0.6213, 0.4089], ["O", 0.4404, 0.7568, 0.8371], ["O", 0.0616, 0.1776, 0.7884], ["O", 0.7955, 0.3137, 0.4271], ["P", 0.1092, 0.1395, 0.4523], ["O", 0.7991, 0.0165, 0.5565], ["O", 0.4752, 0.1701, 0.8799], ["O", 0.5169, 0.3682, 0.9615], ["O", 0.8626, 0.3384, 0.5953], ["P", 0.4481, 0.1163, 0.8365], ["O", 0.8806, 0.3363, 0.4948], ["O", 0.0339, 0.799, 0.757], ["O", 0.3822, 0.5417, 0.444], ["O", 0.8155, 0.8821, 0.7549], ["Er", 0.3961, 0.7353, 0.6358], ["O", 0.7624, 0.9649, 0.9603], ["O", 0.1143, 0.5657, 0.6805], ["O", 0.9639, 0.4612, 0.4372], ["O", 0.0047, 0.1845, 0.5526], ["O", 0.1884, 0.5319, 0.5454], ["P", 0.6368, 0.6295, 0.4562], ["P", 0.1522, 0.8064, 0.7859], ["O", 0.4435, 0.6708, 0.7695], ["P", 0.4145, 0.8841, 0.9465], ["O", 0.7906, 0.4488, 0.9626], ["P", 0.2228, 0.398, 0.526], ["O", 0.0027, 0.2059, 0.8695], ["O", 0.9485, 0.4953, 0.9121], ["O", 0.9753, 0.6984, 0.8797], ["Er", 0.7257, 0.9734, 0.8109], ["O", 0.6667, 0.5618, 0.4911], ["O", 0.3946, 0.9801, 0.8473], ["O", 0.3953, 0.8388, 0.9027], ["O", 0.6034, 0.1873, 0.5669], ["O", 0.9983, 0.0203, 0.739], ["O", 0.4042, 0.0808, 0.5804], ["O", 0.0215, 0.4938, 0.6167], ["O", 0.2136, 0.2974, 0.5582], ["O", 0.6335, 0.1537, 0.984], ["O", 0.2377, 0.3751, 0.6995], ["O", 0.2191, 0.1856, 0.4275], ["O", 0.3381, 0.5523, 0.66], ["O", 0.523, 0.961, 0.9516], ["O", 0.8672, 0.1272, 0.6692], ["O", 0.3048, 0.4445, 0.968], ["P", 0.5521, 0.1456, 0.4747], ["O", 0.1353, 0.1319, 0.9842], ["O", 0.1402, 0.609, 0.9955], ["P", 0.3679, 0.2068, 0.909], ["O", 0.1607, 0.5934, 0.9122], ["O", 0.3661, 0.4444, 0.5269], ["O", 0.0033, 0.2368, 0.44], ["O", 0.4227, 0.7618, 0.9697], ["O", 0.164, 0.6798, 0.6179], ["O", 0.1355, 0.1192, 0.4928], ["O", 0.8836, 0.8554, 0.8346], ["Er", 0.1532, 0.0927, 0.8388], ["O", 0.731, 0.8383, 0.5117], ["P", 0.0711, 0.6115, 0.6399], ["O", 0.4589, 0.5593, 0.9227], ["P", 0.8909, 0.3926, 0.9375], ["O", 0.9499, 0.8481, 0.6948], ["O", 0.7316, 0.7202, 0.4387], ["O", 0.8801, 0.877, 0.4072], ["O", 0.2988, 0.9105, 0.6171], ["O", 0.3367, 0.1767, 0.8204], ["O", 0.5756, 0.9571, 0.5521], ["P", 0.5396, 0.7307, 0.7999], ["O", 0.865, 0.8776, 0.9059], ["O", 0.514, 0.7217, 0.4624], ["O", 0.6823, 0.1391, 0.49], ["O", 0.7339, 0.3028, 0.7016], ["O", 0.9884, 0.9231, 0.9684], ["O", 0.4645, 0.1133, 0.5121], ["O", 0.5659, 0.1097, 0.8158], ["P", 0.2874, 0.9843, 0.5808], ["P", 0.3268, 0.581, 0.5406], ["P", 0.3518, 0.707, 0.7367], ["P", 0.9611, 0.3623, 0.624], ["O", 0.9789, 0.6888, 0.9513], ["O", 0.5716, 0.8582, 0.7862], ["O", 0.5547, 0.8895, 0.6315], ["O", 0.0572, 0.0237, 0.431], ["O", 0.6285, 0.6225, 0.9883], ["O", 0.6023, 0.8969, 0.8678], ["O", 0.964, 0.9016, 0.6224], ["O", 0.1679, 0.3769, 0.4883], ["O", 0.3651, 0.3517, 0.9062], ["O", 0.7654, 0.8133, 0.655], ["P", 0.5188, 0.0882, 0.5538], ["O", 0.4078, 0.7587, 0.701], ["O", 0.1852, 0.0933, 0.5913], ["O", 0.6546, 0.1283, 0.3989], ["O", 0.6, 0.6703, 0.6271], ["O", 0.724, 0.8158, 0.5845], ["O", 0.2501, 0.1503, 0.8973], ["O", 0.5088, 0.2589, 0.4561], ["Er", 0.7979, 0.2102, 0.5437], ["P", 0.9087, 0.8238, 0.6515], ["P", 0.4162, 0.4446, 0.9389], ["O", 0.409, 0.1759, 0.9504], ["P", 0.8842, 0.1728, 0.8879], ["P", 0.8902, 0.9612, 0.9417], ["O", 0.9439, 0.2415, 0.7294]]}, "structure_after_r2scan": {"lattice_angstrom": [[10.88, 0.0, 0.0], [0.0, 10.88, 0.0], [0.0, 0.0, 34.444]], "sites_fractional": [["Si", 0.9793, 0.978, 0.3918], ["Si", 0.2738, 0.2662, 0.3907], ["Si", 0.0185, 0.5202, 0.395], ["Si", 0.2225, 0.7217, 0.393], ["Si", 0.5368, 0.038, 0.3991], ["Si", 0.7366, 0.246, 0.3867], ["Si", 0.468, 0.4852, 0.3987], ["Si", 0.7758, 0.7753, 0.3954], ["Si", 0.1239, 0.375, 0.3561], ["Si", 0.3838, 0.1221, 0.3563], ["Si", 0.1244, 0.8726, 0.3554], ["Si", 0.3726, 0.6233, 0.3556], ["Si", 0.6108, 0.3834, 0.3548], ["Si", 0.8803, 0.1279, 0.3535], ["Si", 0.6227, 0.877, 0.3598], ["Si", 0.8731, 0.6251, 0.3568], ["Si", 0.0034, 0.2519, 0.3151], ["Si", 0.253, 0.9994, 0.317], ["Si", 0.9992, 0.7472, 0.3156], ["Si", 0.2487, 0.4993, 0.3156], ["Si", 0.5006, 0.2495, 0.3148], ["Si", 0.7483, 0.9992, 0.3166], ["Si", 0.5001, 0.7518, 0.3177], ["Si", 0.7472, 0.4998, 0.3166], ["Si", 0.125, 0.125, 0.2764], ["Si", 0.375, 0.375, 0.2764], ["Si", 0.125, 0.625, 0.2764], ["Si", 0.375, 0.875, 0.2764], ["Si", 0.625, 0.125, 0.2764], ["Si", 0.875, 0.375, 0.2764], ["Si", 0.625, 0.625, 0.2764], ["Si", 0.875, 0.875, 0.2764], ["Si", 0.0, 0.0, 0.2369], ["Si", 0.25, 0.25, 0.2369], ["Si", 0.0, 0.5, 0.2369], ["Si", 0.25, 0.75, 0.2369], ["Si", 0.5, 0.0, 0.2369], ["Si", 0.75, 0.25, 0.2369], ["Si", 0.5, 0.5, 0.2369], ["Si", 0.75, 0.75, 0.2369], ["Si", 0.125, 0.375, 0.1974], ["Si", 0.375, 0.125, 0.1974], ["Si", 0.125, 0.875, 0.1974], ["Si", 0.375, 0.625, 0.1974], ["Si", 0.625, 0.375, 0.1974], ["Si", 0.875, 0.125, 0.1974], ["Si", 0.625, 0.875, 0.1974], ["Si", 0.875, 0.625, 0.1974], ["Si", 0.0, 0.25, 0.1579], ["Si", 0.25, 0.0, 0.1579], ["Si", 0.0, 0.75, 0.1579], ["Si", 0.25, 0.5, 0.1579], ["Si", 0.5, 0.25, 0.1579], ["Si", 0.75, 0.0, 0.1579], ["Si", 0.5, 0.75, 0.1579], ["Si", 0.75, 0.5, 0.1579], ["Si", 0.125, 0.125, 0.1184], ["Si", 0.375, 0.375, 0.1184], ["Si", 0.125, 0.625, 0.1184], ["Si", 0.375, 0.875, 0.1184], ["Si", 0.625, 0.125, 0.1184], ["Si", 0.875, 0.375, 0.1184], ["Si", 0.625, 0.625, 0.1184], ["Si", 0.875, 0.875, 0.1184], ["Si", 0.9969, 0.9989, 0.0765], ["Si", 0.2545, 0.2463, 0.0792], ["Si", 0.9969, 0.4998, 0.0792], ["Si", 0.2483, 0.7548, 0.0784], ["Si", 0.4935, 0.0033, 0.0781], ["Si", 0.7507, 0.2533, 0.078], ["Si", 0.5047, 0.4936, 0.0811], ["Si", 0.7493, 0.7553, 0.0779], ["Si", 0.1269, 0.3718, 0.0425], ["Si", 0.3734, 0.1283, 0.0352], ["Si", 0.1208, 0.8731, 0.0352], ["Si", 0.3801, 0.62, 0.0449], ["Si", 0.614, 0.3667, 0.0388], ["Si", 0.8717, 0.1285, 0.0361], ["Si", 0.6175, 0.8802, 0.0384], ["Si", 0.8722, 0.6241, 0.0386], ["Si", 0.0287, 0.2357, 0.0003], ["Si", 0.2241, 0.0229, 0.9976], ["Si", 0.026, 0.7115, 0.9988], ["Si", 0.2408, 0.5128, 0.0071], ["Si", 0.5027, 0.2382, 0.9894], ["Si", 0.7066, 0.0379, 0.0005], ["Si", 0.5172, 0.7198, 0.0046], ["Si", 0.7195, 0.5178, 0.0037], ["O", 0.065, 0.2854, 0.6158], ["O", 0.238, 0.8132, 0.7486], ["P", 0.2494, 0.5086, 0.6896], ["O", 0.1403, 0.7151, 0.8093], ["O", 0.7734, 0.1198, 0.8667], ["P", 0.1007, 0.2156, 0.5773], ["O", 0.3702, 0.3711, 0.4028], ["O", 0.9816, 0.3307, 0.962], ["O", 0.5135, 0.0323, 0.447], ["O", 0.2598, 0.9471, 0.5416], ["P", 0.3754, 0.6761, 0.4588], ["P", 0.0248, 0.634, 0.9152], ["P", 0.9052, 0.3409, 0.4516], ["O", 0.3642, 0.6574, 0.5731], ["O", 0.0596, 0.9293, 0.8729], ["P", 0.9469, 0.8517, 0.8702], ["O", 0.1472, 0.9501, 0.7974], ["O", 0.2928, 0.7657, 0.436], ["O", 0.9033, 0.1073, 0.9277], ["P", 0.7074, 0.9137, 0.5475], ["O", 0.9348, 0.6817, 0.6551], ["P", 0.9426, 0.1578, 0.7635], ["O", 0.2828, 0.9468, 0.9586], ["P", 0.832, 0.2526, 0.6928], ["P", 0.6352, 0.8006, 0.6234], ["P", 0.4647, 0.8708, 0.8647], ["O", 0.8262, 0.3096, 0.908], ["O", 0.6101, 0.6315, 0.808], ["O", 0.918, 0.3614, 0.6663], ["O", 0.3253, 0.6794, 0.502], ["O", 0.593, 0.5473, 0.4214], ["O", 0.2707, 0.5924, 0.7286], ["O", 0.8252, 0.1289, 0.7843], ["P", 0.9194, 0.9049, 0.7383], ["O", 0.1187, 0.6241, 0.4089], ["O", 0.4361, 0.7583, 0.8387], ["O", 0.0497, 0.1876, 0.789], ["O", 0.7912, 0.3167, 0.4261], ["P", 0.1043, 0.145, 0.4514], ["O", 0.7898, 0.0214, 0.5563], ["O", 0.4646, 0.1712, 0.8796], ["O", 0.5105, 0.3706, 0.962], ["O", 0.8493, 0.3443, 0.5939], ["P", 0.4356, 0.1183, 0.8366], ["O", 0.8775, 0.3346, 0.4935], ["O", 0.0141, 0.8128, 0.7559], ["O", 0.3739, 0.5478, 0.4437], ["O", 0.7971, 0.8978, 0.7564], ["Er", 0.3794, 0.7462, 0.6346], ["O", 0.7603, 0.9645, 0.9619], ["O", 0.1057, 0.558, 0.6805], ["O", 0.9587, 0.4654, 0.4368], ["O", 0.9934, 0.189, 0.5533], ["O", 0.1721, 0.5484, 0.5414], ["P", 0.6298, 0.6333, 0.456], ["P", 0.1362, 0.8203, 0.7833], ["O", 0.4221, 0.6913, 0.7694], ["P", 0.4097, 0.8882, 0.9475], ["O", 0.7841, 0.4542, 0.9624], ["P", 0.2106, 0.4115, 0.5245], ["O", 0.994, 0.2067, 0.8692], ["O", 0.9451, 0.5038, 0.913], ["O", 0.9658, 0.7083, 0.8803], ["Er", 0.714, 0.9845, 0.8125], ["O", 0.6559, 0.5734, 0.4925], ["O", 0.3854, 0.9805, 0.847], ["O", 0.3915, 0.8436, 0.9035], ["O", 0.6004, 0.1958, 0.5654], ["O", 0.9812, 0.0337, 0.7393], ["O", 0.3984, 0.0944, 0.5799], ["O", 0.0026, 0.5039, 0.6168], ["O", 0.1953, 0.3151, 0.5579], ["O", 0.6287, 0.1549, 0.9837], ["O", 0.2444, 0.3792, 0.6989], ["O", 0.2187, 0.1897, 0.4286], ["O", 0.3278, 0.5632, 0.6582], ["O", 0.5186, 0.9643, 0.9528], ["O", 0.8494, 0.1367, 0.6716], ["O", 0.2974, 0.4465, 0.9679], ["P", 0.5496, 0.1502, 0.4738], ["O", 0.132, 0.1379, 0.984], ["O", 0.1379, 0.6128, 0.9946], ["P", 0.3595, 0.2094, 0.9096], ["O", 0.1548, 0.6093, 0.9122], ["O", 0.3536, 0.4587, 0.5284], ["O", 0.0002, 0.2417, 0.4372], ["O", 0.4175, 0.7653, 0.9705], ["O", 0.146, 0.69, 0.6207], ["O", 0.1215, 0.1285, 0.4926], ["O", 0.8681, 0.8632, 0.8351], ["Er", 0.1413, 0.0999, 0.8387], ["O", 0.7185, 0.8441, 0.5116], ["P", 0.057, 0.6151, 0.6422], ["O", 0.4533, 0.5618, 0.9236], ["P", 0.8861, 0.3999, 0.9376], ["O", 0.9226, 0.8695, 0.6945], ["O", 0.7275, 0.7195, 0.4378], ["O", 0.878, 0.879, 0.4079], ["O", 0.2894, 0.9217, 0.6154], ["O", 0.3229, 0.1769, 0.8205], ["O", 0.5654, 0.966, 0.5521], ["P", 0.5278, 0.7329, 0.7999], ["O", 0.8595, 0.888, 0.9062], ["O", 0.5084, 0.7283, 0.4591], ["O", 0.6787, 0.1403, 0.4901], ["O", 0.7194, 0.3162, 0.7033], ["O", 0.9906, 0.9358, 0.9668], ["O", 0.4593, 0.1231, 0.5111], ["O", 0.5527, 0.113, 0.8152], ["P", 0.2804, 0.9991, 0.5799], ["P", 0.3117, 0.5966, 0.5395], ["P", 0.3363, 0.7187, 0.7348], ["P", 0.9449, 0.3701, 0.6234], ["O", 0.9717, 0.6971, 0.9523], ["O", 0.5693, 0.8596, 0.7887], ["O", 0.5401, 0.8953, 0.6322], ["O", 0.0565, 0.0276, 0.4301], ["O", 0.6245, 0.6256, 0.9884], ["O", 0.5954, 0.9052, 0.8681], ["O", 0.9434, 0.8925, 0.6212], ["O", 0.1638, 0.3845, 0.4863], ["O", 0.3594, 0.3544, 0.9064], ["O", 0.7466, 0.8052, 0.6548], ["P", 0.5124, 0.0989, 0.5529], ["O", 0.3938, 0.7688, 0.6991], ["O", 0.1805, 0.1099, 0.5914], ["O", 0.6557, 0.1282, 0.3995], ["O", 0.5761, 0.6761, 0.6243], ["O", 0.7085, 0.8228, 0.5845], ["O", 0.2409, 0.1547, 0.8973], ["O", 0.5119, 0.265, 0.4549], ["Er", 0.7913, 0.2125, 0.5417], ["P", 0.8895, 0.8232, 0.6525], ["P", 0.4105, 0.4463, 0.9393], ["O", 0.4031, 0.1783, 0.9505], ["P", 0.8741, 0.1802, 0.8878], ["P", 0.8864, 0.9703, 0.9422], ["O", 0.9286, 0.2547, 0.7307]]}, "definitions": "The barrier for holes is the channel's valence edge less the insulator's, and that for electrons is the insulator's conduction edge less the channel's. By our own rule, the glass's valence edge passes over one filled level for every 20 anions, which in oxides usually puts it 0.2 to 0.7 eV under the highest, and with nitrogen can put it further. Its conduction edge passes over up to as many empty levels that are spread over fewer than ten atoms.", "notes_on_the_results": {"why_null": "Most of this design's stacks have no gap, so charge can cross their interfaces and pin the line-up. The mean barriers are left null, as are those of each stack with no gap."}, "run_times": ["r²SCAN and HSE06 on the channel's crystal in our DFT code (8 atoms): 26 s on 16 vCPUs (Intel Xeon).", "melt, quench and vibrations of the glass with PET-MAD, 6 runs (109 atoms): 1,212 to 2,873 s each on 4 vCPUs (AMD EPYC, Intel Xeon).", "r²SCAN relaxation of the glass in our DFT code, 6 runs (109 atoms): 379 to 1,622 s each on 16 vCPUs (AMD EPYC, Intel Xeon).", "levels of the glass in our DFT code, once with HSE06 and twice with dielectric-dependent PBE0, 6 runs (109 atoms): 255 to 710 s each on 16 vCPUs (AMD EPYC, Intel Xeon).", "melt and quench of the insulator on the channel with PET-MAD, 10 runs (226 atoms): 521 to 1,642 s each on 16 vCPUs (AMD EPYC, Intel Xeon).", "r²SCAN relaxation of the stack in our DFT code, 10 runs (226 atoms): 182 to 463 s each on 16 vCPUs (AMD EPYC, Intel Xeon)."]}